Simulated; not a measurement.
{"formula": "Ag2CdSnSe2S2", "space_group": "C2", "property": "Bader charges", "method": {"name": "r²SCAN+rVV10, with Bader's analysis of the density", "program": "our DFT code", "known_error": "In our tests on over 100 crystals, our DFT code's and VASP's mean charges of an element differed by 0.01 e in the median, and by about 0.3 e at most, in perchlorates, where our DFT code's match a calculation with all the electrons."}, "notes": ["A Bader charge is not an oxidation state: in a salt it's usually smaller, and in an alloy it also counts how the atoms share the space.", "Our own script averages the atoms' charges, and gives any maximum of the density on a bond between two like atoms of a non-metal or metalloid to those atoms.", "The values leave out spin–orbit coupling.", "The remaining notes are on the crystal's structure and ground state.", "r²SCAN+rVV10 puts Cu's and Ag's filled d levels too high, so such a compound's gap is typically 0.6 to 1.1 eV too narrow, and can close."], "structure": {"cell": {"a": 13.42, "b": 5.813, "c": 5.84, "beta": 115.35}, "sites": [["Ag", "4c", 0.2498, 0, 0.2867], ["Cd", "2a", 0, 0.5089, 0], ["Sn", "2b", 0, 0.0143, 0.5], ["Se", "4c", 0.1295, 0.7674, 0.867], ["S", "4c", 0.1168, 0.2491, 0.372]], "relaxed_in": "r²SCAN+rVV10", "starting_structure": "a calculated one from the Open Quantum Materials Database"}, "values": {"mean_charges_e": {"Ag": 0.38, "Cd": 0.88, "Sn": 1.43, "Se": -0.69, "S": -0.84}, "mean_basin_volumes_Å3": {"Ag": 22.8, "Cd": 21.3, "Sn": 20.2, "Se": 32.0, "S": 27.4}}, "ground_state": {"method": "r²SCAN+rVV10", "program": "our DFT code", "energy_above_hull_meV_per_atom": 20, "magnetic_order": "none"}, "run_times": {"this_property": ["Our DFT code, r²SCAN+rVV10 single point with Bader charges (8 atoms, 200 k-points): 42 s on 4 vCPUs (AMD EPYC)."]}}